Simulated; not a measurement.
{"formula": "Rh3SnTe5", "space_group": "P2/m", "property": "plasma frequency and Fermi velocity", "method": {"name": "r²SCAN", "program": "The DFT code and BoltzTraP2 26.3.1", "known_error": "In our tests on 28 metals, its plasma frequencies missed the measured ones by 13% in the median and were mostly too high, most of all in the magnets Fe and FeSn, at 1.7 and 2.6 times the measured."}, "notes": ["BoltzTraP2 interpolated the bands from 360 irreducible k-points. The sums over the Fermi surface are at 300 K, without spin–orbit coupling. The plasma frequency is Drude's, unscreened. All electrons are taken to have one mean free path λ, which isn't calculated. Correlations that make electrons heavier are left out."], "values": {"plasma_frequency_eV": 2.26, "rms_fermi_velocity_1e5_m_per_s": 3.59, "resistivity_times_mean_free_path_1e-16_ohm_m2": 36.8, "lowest_plasma_frequency_eV": 1.31, "highest_plasma_frequency_eV": 2.87, "resistivity_times_mean_free_path_along_best_axis_1e-16_ohm_m2": 24.6, "resistivity_times_mean_free_path_along_worst_axis_1e-16_ohm_m2": 94.0}, "structure": {"cell": {"a": 5.421, "b": 4.053, "c": 19.363, "beta": 90.75}, "sites": [["Rh", "1a", 0, 0, 0], ["Rh", "1h", 0.5, 0.5, 0.5], ["Rh", "2m", 0.0047, 0, 0.6667], ["Rh", "2n", 0.4944, 0.5, 0.8347], ["Sn", "2m", 0.229, 0, 0.211], ["Te", "2m", 0.2065, 0, 0.8768], ["Te", "2m", 0.2203, 0, 0.5437], ["Te", "2n", 0.2769, 0.5, 0.7141], ["Te", "2n", 0.2819, 0.5, 0.0459], ["Te", "2n", 0.2808, 0.5, 0.375]], "relaxed_in": "r²SCAN", "starting_structure": "a calculated one from the Alexandria database"}, "ground_state": {"method": "r²SCAN", "program": "dft", "energy_above_hull_meV_per_atom": 5, "magnetic_order": "none"}, "notes_on_the_results": {"notes": ["The plasma frequency is 2.87 eV along b, 2.33 at 18° from the normal to the bc plane and 1.31 at 18° from c, with a root mean square of 2.26. On their own k-mesh, these sums have 0.36 states per eV and atom at the Fermi level.", "The resistivity times λ is 24.6 × 10⁻¹⁶ Ω m² along b, 33.0 at 13° from the normal to the bc plane and 94.0 at 13° from c, with a harmonic mean of 36.8."]}, "run_times": {"this_property": ["r²SCAN single point with band energies, 5 runs (18 atoms, 100 k-points): from 17 s (bands at 53 k-points) to 2.3 min (bands at 320 k-points) on 16 vCPUs, summing to 6.8 min.", "BoltzTraP2, band interpolation and Boltzmann transport, 3 runs (18 atoms): from 3 s (8 bands, 360 irreducible k-points) to 4 s (8 bands, 143 irreducible k-points) on 4 vCPUs (AMD EPYC), summing to 11 s.", "Together these used 1.8 vCPU-hours."]}}